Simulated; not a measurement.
{"formula": "HfTe5", "space_group": "Cmcm", "property": "surface energy and work function", "of": {"face": "(0 4 1)", "terminations": ["Te (out of 3 Te), with Te at 0.71 Å, Hf at 1.97 Å, 3 Te at 3.51 Å, 2 Te (out of 3 Te) at 4.11 Å and Te at 4.27 Å beneath it as cut", "Te (out of 3 Te), with Te at 0.71 Å, Te at 1.23 Å, Hf at 1.97 Å, Te at 2.81 Å, 3 Te at 3.51 Å, 2 Te (out of 3 Te) at 4.11 Å and Te at 4.27 Å beneath it as cut"]}, "method": {"name": "r²SCAN+rVV10 on a slab", "program": "dft", "known_error": "In our r²SCAN tests, work functions were 0.2 eV too low on average and up to 0.7 (37 faces of 16 crystals), and five elements' mean surface energies within 21% of measurement; compounds' are untested."}, "notes": ["The surface stress is rough: in our test on one face of a metal, it went from 0.8 to 1.9 N/m with the mesh and the thickness.", "Layers, chains or molecules can stay where the learned potential left them, with forces under the limit, so the outer atoms' moves are unsure.", "The cut isn't flat, but goes round some atoms.", "The cut breaks 1.8 Te–Te (3.29 Å) and 0.9 Hf–Te (2.96 Å) bonds per nm², for the two new faces together.", "The slab's two sides differ, so its energy and stress are their means, and any pair of numbers is in the order of the terminations.", "The slab is bare and stoichiometric. A learned potential (PET-OMat) chose its cut and starting positions, from which r²SCAN+rVV10 relaxed it, with its middle held. A reconstruction may have been missed, and no other thickness was tried.", "The values leave out spin–orbit coupling."], "caution": "Some of these results are doubtful; see the notes after them.", "structure": {"cell": {"a": 3.997, "b": 14.734, "c": 13.708}, "sites": [["Hf", "4c", 0, 0.1839, 0.25], ["Te", "4c", 0, 0.8334, 0.25], ["Te", "8f", 0, 0.289, 0.0657], ["Te", "8f", 0, 0.4294, 0.6495]], "relaxed_in": "r²SCAN+rVV10", "starting_structure": "a measured one from the Crystallography Open Database", "slab": {"atoms": 36, "thickness_A": 10.7, "surface_cell": {"a": 4.0, "b": 28.46, "gamma": 86.0}}}, "values": {"mean_surface_energy_J_per_m2": 0.23, "work_function_eV": null, "mean_tensile_surface_stress_averaged_over_directions_N_per_m": 0.1, "outer_atoms_move_out_from_slab_middle_A": [{"Te": -0.06}, {"Te": -0.08}]}, "ground_state": {"method": "r²SCAN+rVV10", "program": "dft", "energy_above_hull_meV_per_atom": 0, "magnetic_order": "none"}, "notes_on_the_results": {"notes": ["The crystal has next to no gap, but the slab has one of 0.24 eV, and its Fermi level is taken at the middle of that. So its levels are unreliable, and aren't given as values.", "Another cut of this face gives 0.27 J/m².", "The remaining notes are on the crystal's structure and ground state.", "The ground state's bands, in r²SCAN+rVV10, touch or overlap only slightly, and that functional can close a real gap.", "Spin–orbit coupling takes the ground state's density of states at the Fermi level from 0.03 to 0.00 per eV per atom."]}, "run_times": {"this_property": ["The learned potential PET-OMat, first guess at the structure, which DFT may not use (12 atoms): 9 s on 4 vCPUs (Intel Xeon).", "The learned potential PET-OMat, screening and relaxations of candidate slabs, 3 runs (at most 112 atoms): from 80 s (1 face) to 7.0 min (13 faces) on 16 vCPUs (AMD EPYC), summing to 9.9 min.", "r²SCAN+rVV10 relaxation in a fixed cell, 4 runs (cell with vacuum): from 1.8 min (24 atoms, 30 k-points, 3 steps) to 72 min (48 atoms, 20 k-points, 16 steps) on 16 vCPUs (AMD EPYC), summing to 2.8 h.", "r²SCAN+rVV10 single point, 6 runs: from 51 s (12 atoms, 532 k-points) to 12 min (36 atoms, 28 k-points, cell with vacuum) on 16 vCPUs (AMD EPYC), summing to 26 min.", "r²SCAN+rVV10 single point (48 atoms, 28 k-points, cell with vacuum): 3.2 min on 32 vCPUs (AMD EPYC).", "r²SCAN+rVV10 single point with band energies (48 atoms, 28 k-points, bands at 15 k-points, cell with vacuum): 7.2 min on 32 vCPUs (AMD EPYC).", "r²SCAN+rVV10 single point with band energies (36 atoms, 28 k-points, bands at 14 k-points, cell with vacuum): 16 min on 16 vCPUs (AMD EPYC).", "Together these used 64 vCPU-hours.", "These runs were for 4 cuts of its faces together."]}}